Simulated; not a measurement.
{"material": "PdGa₅ on 4H-SiC(0001)", "family": "contacts to silicon carbide", "design": {"semiconductor": "4H-SiC", "face": "(0001)", "contact": "PdGa5"}, "name": "PdGa₅ on 4H-SiC(0001)", "semiconductor": "4H-SiC", "semiconductor_face": "(0001)", "contact": "PdGa5", "contact_structure": "relaxed from COD 1522867", "contact_space_group": "I4/mcm", "spin": "none, so any magnetic order is left out", "terminating_element": null, "segregated_element": null, "method": "Periodic cells of alternating semiconductor and contact, each with two interfaces and its own orientation of the contact, which takes the strain. The learned potential PET-MAD chose each cell's endings and arrangement. Our DFT code then relaxed all but the semiconductor's middle in r²SCAN (PAW, 480 eV). A barrier joins r²SCAN's Fermi level to the bulk's HSE06 band edges through the electrostatic potential in that middle, with spin–orbit coupling in the valence edge. It is the named face's, and the interface energy is the mean of that face's and the opposite one's. The interface energy is against the bulk semiconductor and the strained contact, whose strain energy is the learned potential's, at the chemical potentials given, which are in the middle of any range that is left free, and against the pure element for any added atoms. That with no reservoir has each cell at the potentials that favour it least, of those that the two crystals allow. A relaxation has settled once its forces are under 0.12 eV/Å and the next step promises under 0.03 eV, or once they are under 0.35 eV/Å and two steps have gained under 0.03 eV.", "check_against_measurements": {"summary": "This method failed its comparison with measurements on such contacts. Against 8 published barriers of cleanly laid or reacted contacts on bare 6H-SiC, it was 0.39 eV off (root mean square), and 0.18 eV too high on average. Seven more, on oxygen-covered 3C-SiC, were 0.71 eV too low. Over all 15, the difference between two contacts was 0.51 eV off, which is worse than the 0.41 eV of predicting none, and had the right sign in only 12 of 23 pairs that differ by 0.2 eV or more. Most compounds, and interface energies, are unchecked. The calculated gaps are 0.11 to 0.14 eV under the measured ones in Hara's thesis (Kyoto University). So these values are this method's, and aren't known to be a real contact's.", "properties": {}}, "notes": ["with one cell, the barrier is that of the arrangement found, and another search could give a different one", "on this polar face the barrier is rough, as the potential's slope in the semiconductor's middle is followed in a straight line to the face", "every interface is clean and at 0 K; the search lets the outer 3 to 4 Å of each crystal mix, which for a reactive metal can take up most or all of the contact, as that may be only 11 Å thick", "the search is short and can miss the lowest arrangement, and the barriers have no image lowering or band bending", "the k-mesh is shifted to leave out the zone's centre, so states at a band's very edge aren't sampled; a negative barrier means that the Fermi level lies in the band, and its size is rough", "VASP supplied the band edges' small steps from the k-mesh to the true extrema, and the spin–orbit shift", "the search could add or remove outer atoms, so the element that meets the contact needn't be the one that usually ends this face"], "electron_barrier_eV": 1.46, "hole_barrier_eV": 1.68, "hse06_band_gap_eV": 3.14, "interface_energy_J_per_m2": 1.4, "interface_energy_with_no_reservoir_J_per_m2": 1.46, "values_are": "means over the cells", "cells_without_a_result": 0, "barrier_standard_error_eV": 0.27, "barrier_standard_error_is": "from the 0.27 eV by which such a contact's cells usually scatter", "chemical_potentials_against_the_elements_eV": {"Si": -0.36, "C": -0.36, "Pd": -0.66, "Ga": -0.13}, "cells": [{"contact_face": "(103)", "contact_strains_percent": [-1.8, -4.4], "area_angstrom2": 65.5, "formula": "C72Ga41Pd9Si72", "electron_barrier_eV": 1.46, "hole_barrier_eV": 1.68, "interface_energy_J_per_m2": 1.4, "rough_electron_barrier_at_the_opposite_face_eV": 2.38, "k_mesh": [4, 4, 1], "largest_force_eV_per_angstrom": 0.088, "relaxation_settled": true, "thickest_mixed_layer_angstrom": 0.0, "contact_atoms": 50, "contact_atoms_over_3.6_angstrom_from_the_semiconductors": 33, "structure_from_the_learned_potential": {"lattice_angstrom": [[-6.152, 0.0, 0.0], [3.076, -10.655, 0.0], [-1.552, -2.748, 36.076]], "species": ["Ga", "Pd", "Ga", "Ga", "Ga", "Ga", "Ga", "Pd", "Pd", "Ga", "Ga", "Ga", "Ga", "Ga", "Ga", "Ga", "C", "C", "C", "C", "C", "C", "C", "C", "Si", "Si", "Si", "Si", "Si", "Si", "Si", "Si", "C", "C", "C", "C", "C", "C", "C", "C", "Si", "Si", "Si", "Si", "Si", "Si", "Si", "Si", "C", "C", "C", "C", "C", "C", "C", "C", "Si", "Si", "Si", "Si", "Si", "Si", "Si", "Si", "C", "C", "C", "C", "C", "C", "C", "C", "Si", "Si", "Si", "Si", "Si", "Si", "Si", "Si", "C", "C", "C", "C", "C", "C", "C", "C", "Si", "Si", "Si", "Si", "Si", "Si", "Si", "Si", "C", "C", "C", "C", "C", "C", "C", "C", "Si", "Si", "Si", "Si", "Si", "Si", "Si", "Si", "C", "C", "C", "C", "C", "C", "C", "C", "Si", "Si", "Si", "Si", "Si", "Si", "Si", "Si", "C", "C", "C", "C", "C", "C", "C", "C", "Si", "Si", "Si", "Si", "Si", "Si", "Si", "Si", "C", "C", "C", "C", "C", "C", "C", "C", "Si", "Si", "Si", "Si", "Si", "Si", "Si", "Si", "Pd", "Ga", "Ga", "Ga", "Ga", "Ga", "Ga", "Pd", "Ga", "Ga", "Pd", "Ga", "Ga", "Ga", "Ga", "Ga", "Ga", "Pd", "Ga", "Ga", "Ga", "Ga", "Ga", "Pd", "Ga", "Ga", "Ga", "Ga", "Ga", "Pd", "Ga", "Ga", "Ga", "Ga"], "cartesian_positions_angstrom": [[-0.734, -2.49, -15.366], [0.066, -5.137, -15.279], [-0.977, -7.442, -14.875], [-3.117, -9.106, -14.522], [-5.132, -0.934, -14.572], [-4.226, -6.609, -14.461], [-1.942, -4.431, -13.989], [-2.942, -2.066, -13.964], [-3.087, -10.539, -12.511], [0.13, -4.882, -12.473], [-1.334, -8.468, -12.435], [1.447, -8.368, -12.403], [-2.94, -0.064, -12.362], [-3.488, -5.201, -12.327], [-4.718, -2.577, -12.302], [-1.168, -2.329, -12.254], [-1.531, -8.008, -10.436], [-0.017, -5.313, -10.436], [1.532, -8.0, -10.395], [-3.101, -5.325, -10.38], [-0.01, -0.008, -10.362], [-3.073, -0.02, -10.326], [-1.524, -2.654, -10.306], [-4.604, -2.657, -10.302], [-1.545, -6.223, -9.876], [-3.076, -8.89, -9.816], [1.51, -6.225, -9.816], [-0.0, -8.891, -9.778], [-4.624, -0.877, -9.768], [-3.065, -3.542, -9.77], [0.004, -3.552, -9.746], [-1.532, -0.879, -9.736], [-1.54, -6.221, -7.929], [1.526, -6.217, -7.902], [-3.074, -8.876, -7.892], [-0.004, -8.878, -7.877], [-3.071, -3.557, -7.864], [-4.618, -0.887, -7.855], [0.003, -3.562, -7.853], [-1.536, -0.886, -7.839], [-3.078, -7.103, -7.279], [-0.008, -7.102, -7.268], [-1.542, -9.766, -7.25], [-1.537, -4.454, -7.255], [1.541, -9.761, -7.249], [-4.609, -4.448, -7.249], [-3.078, -1.777, -7.239], [0.002, -1.779, -7.234], [1.539, -9.762, -5.346], [-0.003, -7.101, -5.358], [-1.537, -4.446, -5.35], [-1.539, -9.765, -5.346], [-3.076, -7.101, -5.364], [-4.611, -4.445, -5.346], [0.001, -1.779, -5.336], [-3.076, -1.778, -5.339], [-3.076, -8.876, -4.732], [1.538, -6.219, -4.734], [0.001, -3.556, -4.73], [-0.001, -8.877, -4.732], [-1.54, -6.218, -4.732], [-3.074, -3.556, -4.729], [-4.613, -0.888, -4.728], [-1.538, -0.887, -4.729], [-3.076, -8.879, -2.836], [1.538, -6.215, -2.836], [0.0, -3.552, -2.836], [0.0, -8.879, -2.836], [-1.538, -6.215, -2.836], [-3.076, -3.552, -2.836], [-4.614, -0.888, -2.836], [-1.538, -0.888, -2.836], [-1.538, -7.991, -2.205], [-3.076, -5.327, -2.205], [-4.614, -2.664, -2.205], [1.538, -7.991, -2.205], [0.0, -5.327, -2.205], [-1.538, -2.664, -2.205], [-3.076, 0.0, -2.205], [0.0, 0.0, -2.205], [-1.538, -7.991, -0.312], [-3.076, -5.327, -0.312], [-4.614, -2.664, -0.312], [1.538, -7.991, -0.312], [0.0, -5.327, -0.312], [-1.538, -2.664, -0.312], [-3.076, 0.0, -0.312], [0.0, 0.0, -0.312], [-3.076, -8.879, 0.312], [1.538, -6.215, 0.312], [0.0, -3.552, 0.312], [0.0, -8.879, 0.312], [-1.538, -6.215, 0.312], [-3.076, -3.552, 0.312], [-4.614, -0.888, 0.312], [-1.538, -0.888, 0.312], [-3.076, -8.879, 2.199], [1.538, -6.215, 2.199], [0.0, -3.552, 2.199], [0.0, -8.879, 2.199], [-1.538, -6.215, 2.199], [-3.076, -3.552, 2.199], [-4.614, -0.888, 2.199], [-1.538, -0.888, 2.199], [1.538, -9.767, 2.83], [0.0, -7.103, 2.83], [-1.538, -4.44, 2.83], [-1.538, -9.767, 2.83], [-3.076, -7.103, 2.83], [-4.614, -4.44, 2.83], [0.0, -1.776, 2.83], [-3.076, -1.776, 2.83], [1.538, -9.769, 4.728], [0.001, -7.1, 4.727], [-1.538, -4.436, 4.73], [-1.538, -9.764, 4.728], [-3.075, -7.104, 4.724], [-4.612, -4.436, 4.73], [-0.0, -1.773, 4.727], [-3.076, -1.774, 4.731], [-3.078, -8.88, 5.35], [1.542, -6.215, 5.343], [0.001, -3.547, 5.349], [0.002, -8.877, 5.346], [-1.54, -6.214, 5.344], [-3.075, -3.548, 5.357], [-4.615, -0.885, 5.349], [-1.538, -0.888, 5.357], [-4.617, -0.885, 7.238], [-1.542, -6.214, 7.235], [-3.078, -8.883, 7.244], [0.004, -8.876, 7.237], [1.547, -6.215, 7.233], [0.005, -3.546, 7.242], [-1.537, -0.89, 7.256], [-3.076, -3.546, 7.258], [0.005, -5.33, 7.837], [-1.538, -7.994, 7.858], [-6.147, -0.003, 7.883], [-3.085, 0.001, 7.87], [1.539, -7.986, 7.87], [-4.616, -2.649, 7.885], [-1.53, -2.667, 7.886], [-3.076, -5.324, 7.877], [0.007, -5.344, 9.712], [-1.538, -8.004, 9.749], [-3.097, -0.0, 9.754], [-6.15, -0.006, 9.788], [-4.624, -2.637, 9.788], [1.537, -7.98, 9.779], [-3.076, -5.315, 9.796], [-1.52, -2.675, 9.808], [-3.082, -8.882, 10.386], [-1.522, -6.223, 10.364], [0.005, -8.885, 10.391], [-1.554, -0.871, 10.372], [0.024, -3.593, 10.403], [1.532, -6.198, 10.432], [-3.082, -3.533, 10.406], [-4.615, -0.865, 10.517], [0.342, -4.685, 12.567], [-1.963, -0.909, 12.734], [-1.491, -6.663, 12.75], [-2.865, -9.05, 12.823], [-3.749, -3.169, 12.753], [-0.127, -8.925, 12.845], [-4.036, -6.564, 12.954], [-4.504, -0.688, 13.043], [-0.191, -2.436, 13.549], [-1.866, -4.469, 14.04], [1.566, -8.427, 14.741], [0.474, -6.018, 14.862], [-2.6, -0.057, 14.988], [-2.391, -9.679, 15.299], [-4.795, -1.522, 15.481], [-3.786, -4.3, 15.752], [-0.714, -8.052, 16.145], [-1.464, -5.547, 16.408], [-0.66, -3.107, 16.251], [-3.663, -6.861, 16.686], [1.564, -9.272, 17.17], [-2.388, -1.407, 17.213], [0.713, -5.26, 17.84], [-4.578, -2.719, 17.652], [-5.564, -0.232, 17.803], [-2.392, -4.054, 18.292], [-1.665, -6.767, 18.551], [-0.679, -9.254, 18.705], [-0.587, -2.369, 19.127], [-1.564, 0.048, 19.344], [2.342, -8.133, 19.542], [-3.874, -1.057, 19.837], [-4.409, -3.563, 20.023], [0.569, -6.351, 20.302]]}, "structure_relaxed_in_r2scan": {"lattice_angstrom": [[-6.152, 0.0, 0.0], [3.076, -10.655, 0.0], [-1.588, -2.827, 36.072]], "species": ["Ga", "Pd", "Ga", "Ga", "Ga", "Ga", "Ga", "Pd", "Pd", "Ga", "Ga", "Ga", "Ga", "Ga", "Ga", "Ga", "C", "C", "C", "C", "C", "C", "C", "C", "Si", "Si", "Si", "Si", "Si", "Si", "Si", "Si", "C", "C", "C", "C", "C", "C", "C", "C", "Si", "Si", "Si", "Si", "Si", "Si", "Si", "Si", "C", "C", "C", "C", "C", "C", "C", "C", "Si", "Si", "Si", "Si", "Si", "Si", "Si", "Si", "C", "C", "C", "C", "C", "C", "C", "C", "Si", "Si", "Si", "Si", "Si", "Si", "Si", "Si", "C", "C", "C", "C", "C", "C", "C", "C", "Si", "Si", "Si", "Si", "Si", "Si", "Si", "Si", "C", "C", "C", "C", "C", "C", "C", "C", "Si", "Si", "Si", "Si", "Si", "Si", "Si", "Si", "C", "C", "C", "C", "C", "C", "C", "C", "Si", "Si", "Si", "Si", "Si", "Si", "Si", "Si", "C", "C", "C", "C", "C", "C", "C", "C", "Si", "Si", "Si", "Si", "Si", "Si", "Si", "Si", "C", "C", "C", "C", "C", "C", "C", "C", "Si", "Si", "Si", "Si", "Si", "Si", "Si", "Si", "Pd", "Ga", "Ga", "Ga", "Ga", "Ga", "Ga", "Pd", "Ga", "Ga", "Pd", "Ga", "Ga", "Ga", "Ga", "Ga", "Ga", "Pd", "Ga", "Ga", "Ga", "Ga", "Ga", "Pd", "Ga", "Ga", "Ga", "Ga", "Ga", "Pd", "Ga", "Ga", "Ga", "Ga"], "cartesian_positions_angstrom": [[-0.74, -2.413, -15.352], [0.07, -5.128, -15.271], [-0.892, -7.492, -14.918], [-3.043, -8.927, -14.395], [-5.091, -0.874, -14.582], [-4.298, -6.587, -14.311], [-1.91, -4.388, -13.964], [-2.924, -2.031, -13.948], [-3.117, -10.611, -12.534], [0.142, -4.891, -12.469], [-1.324, -8.507, -12.394], [1.438, -8.417, -12.379], [-2.899, -0.091, -12.319], [-3.436, -5.172, -12.315], [-4.734, -2.577, -12.302], [-1.18, -2.363, -12.224], [-1.536, -8.016, -10.436], [-0.015, -5.313, -10.447], [1.529, -8.004, -10.403], [-3.101, -5.322, -10.385], [-0.024, -0.016, -10.35], [-3.081, -0.021, -10.318], [-1.531, -2.656, -10.301], [-4.609, -2.653, -10.316], [-1.545, -6.224, -9.874], [-3.08, -8.896, -9.811], [1.51, -6.225, -9.821], [-0.005, -8.895, -9.761], [-4.629, -0.885, -9.756], [-3.074, -3.541, -9.763], [0.002, -3.55, -9.741], [-1.542, -0.887, -9.718], [-1.541, -6.22, -7.934], [1.525, -6.22, -7.908], [-3.077, -8.88, -7.895], [-0.004, -8.88, -7.874], [-3.076, -3.559, -7.869], [-4.621, -0.889, -7.855], [0.002, -3.565, -7.857], [-1.54, -0.889, -7.834], [-3.078, -7.104, -7.281], [-0.011, -7.104, -7.268], [-1.544, -9.768, -7.246], [-1.541, -4.454, -7.257], [1.538, -9.765, -7.242], [-4.612, -4.452, -7.248], [-3.081, -1.782, -7.235], [-0.001, -1.781, -7.232], [1.538, -9.767, -5.345], [-0.005, -7.104, -5.362], [-1.539, -4.449, -5.354], [-1.541, -9.769, -5.347], [-3.078, -7.104, -5.368], [-4.614, -4.448, -5.35], [-0.001, -1.784, -5.339], [-3.079, -1.783, -5.34], [-3.076, -8.877, -4.731], [1.536, -6.219, -4.733], [-0.001, -3.559, -4.728], [-0.002, -8.878, -4.731], [-1.541, -6.218, -4.733], [-3.076, -3.559, -4.728], [-4.615, -0.891, -4.725], [-1.539, -0.891, -4.727], [-3.076, -8.879, -2.836], [1.538, -6.215, -2.836], [0.0, -3.552, -2.836], [0.0, -8.879, -2.836], [-1.538, -6.215, -2.836], [-3.076, -3.552, -2.836], [-4.614, -0.888, -2.836], [-1.538, -0.888, -2.836], [-1.538, -7.991, -2.205], [-3.076, -5.327, -2.205], [-4.614, -2.664, -2.205], [1.538, -7.991, -2.205], [0.0, -5.327, -2.205], [-1.538, -2.664, -2.205], [-3.076, 0.0, -2.205], [0.0, 0.0, -2.205], [-1.538, -7.991, -0.312], [-3.076, -5.327, -0.312], [-4.614, -2.664, -0.312], [1.538, -7.991, -0.312], [0.0, -5.327, -0.312], [-1.538, -2.664, -0.312], [-3.076, 0.0, -0.312], [0.0, 0.0, -0.312], [-3.076, -8.879, 0.312], [1.538, -6.215, 0.312], [0.0, -3.552, 0.312], [0.0, -8.879, 0.312], [-1.538, -6.215, 0.312], [-3.076, -3.552, 0.312], [-4.614, -0.888, 0.312], [-1.538, -0.888, 0.312], [-3.076, -8.879, 2.199], [1.538, -6.215, 2.199], [0.0, -3.552, 2.199], [0.0, -8.879, 2.199], [-1.538, -6.215, 2.199], [-3.076, -3.552, 2.199], [-4.614, -0.888, 2.199], [-1.538, -0.888, 2.199], [1.538, -9.767, 2.83], [0.0, -7.103, 2.83], [-1.538, -4.44, 2.83], [-1.538, -9.767, 2.83], [-3.076, -7.103, 2.83], [-4.614, -4.44, 2.83], [0.0, -1.776, 2.83], [-3.076, -1.776, 2.83], [1.541, -9.771, 4.729], [0.002, -7.105, 4.729], [-1.536, -4.439, 4.732], [-1.535, -9.768, 4.729], [-3.072, -7.108, 4.727], [-4.61, -4.441, 4.731], [0.001, -1.776, 4.73], [-3.072, -1.777, 4.732], [-3.074, -8.883, 5.348], [1.544, -6.217, 5.346], [0.004, -3.549, 5.35], [0.005, -8.881, 5.347], [-1.537, -6.215, 5.349], [-3.074, -3.549, 5.354], [-4.612, -0.889, 5.347], [-1.535, -0.89, 5.355], [-4.612, -0.887, 7.238], [-1.533, -6.213, 7.244], [-3.071, -8.884, 7.242], [0.01, -8.878, 7.238], [1.551, -6.215, 7.239], [0.012, -3.548, 7.246], [-1.533, -0.893, 7.257], [-3.072, -3.545, 7.256], [0.014, -5.327, 7.852], [-1.531, -7.996, 7.859], [-6.141, -0.003, 7.879], [-3.081, 0.002, 7.868], [1.548, -7.989, 7.866], [-4.609, -2.648, 7.887], [-1.525, -2.671, 7.882], [-3.069, -5.32, 7.877], [0.021, -5.337, 9.749], [-1.527, -8.0, 9.75], [-3.087, 0.009, 9.759], [-6.139, -0.001, 9.79], [-4.609, -2.632, 9.795], [1.559, -7.985, 9.777], [-3.06, -5.313, 9.791], [-1.512, -2.672, 9.808], [-3.061, -8.885, 10.4], [-1.517, -6.228, 10.385], [0.019, -8.875, 10.388], [-1.543, -0.867, 10.353], [0.039, -3.571, 10.418], [1.561, -6.21, 10.403], [-3.076, -3.534, 10.409], [-4.605, -0.863, 10.508], [0.336, -4.614, 12.605], [-2.001, -0.911, 12.68], [-1.524, -6.601, 12.759], [-2.837, -9.012, 12.841], [-3.704, -3.183, 12.77], [-0.114, -8.863, 12.842], [-4.139, -6.594, 12.902], [-4.487, -0.657, 13.051], [-0.183, -2.361, 13.46], [-1.84, -4.45, 14.086], [1.545, -8.393, 14.757], [0.457, -6.007, 14.875], [-2.575, -0.054, 14.942], [-2.429, -9.661, 15.304], [-4.799, -1.48, 15.474], [-3.817, -4.322, 15.731], [-0.741, -8.04, 16.152], [-1.488, -5.562, 16.443], [-0.695, -3.088, 16.236], [-3.666, -6.895, 16.733], [1.51, -9.309, 17.164], [-2.427, -1.405, 17.168], [0.69, -5.272, 17.838], [-4.612, -2.743, 17.609], [-5.55, -0.241, 17.794], [-2.426, -4.064, 18.298], [-1.665, -6.789, 18.586], [-0.7, -9.281, 18.732], [-0.637, -2.383, 19.149], [-1.57, 0.015, 19.335], [2.317, -8.156, 19.535], [-3.841, -1.125, 19.841], [-4.481, -3.623, 19.984], [0.534, -6.371, 20.331]]}}], "notes_on_the_results": {"notes": ["the search could add or remove atoms at the chemical potentials given, as if from a reservoir, and the interface energy includes what that gained; had the two crystals been their only source, with pure elements left over, the same cells would give 1.46 J/m², or less if those elements reacted in turn"]}, "run_times": ["structure search with the learned potential PET-MAD (194 atoms): 1,140 s on 16 vCPUs (AMD EPYC).", "r²SCAN relaxation in our DFT code (194 atoms): 136 s on 16 vCPUs (AMD EPYC).", "r²SCAN single point in our DFT code (194 atoms): 937 s on 16 vCPUs (AMD EPYC)."]}